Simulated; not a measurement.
{"property": "adsorption energy", "adsorbate": "SiPh(OMe)3", "adsorbate_name": "trimethoxy(phenyl)silane", "adsorbate_formula": "C9H14O3Si", "surface": "TiN(111), with a full layer of O in the places of the next N", "series": ["Adsorption of SiPh(OMe)3 on TiN(111), changing how the surface is ended"], "definition": "The energy of the slab with one adsorbate, less those of the relaxed clean slab and the free adsorbate, so that a negative one means binding. It has no zero-point, thermal or spin–orbit term.", "method": "Plane-wave PAW DFT, with a dipole correction and Gaussian smearing of 0.2 eV, extrapolated to none. r²SCAN+rVV10 relaxed the slabs at a cutoff of 570 eV with a shifted 2×2 mesh, and their energies are single points with a shifted 3×3 mesh. rev-vdW-DF2 and vdW-DF2 each relaxed the lowest structure and its references again, with no search of its own (so a looser form may be lower in it) and with the slab scaled to its own lattice, at 510 eV (570 for vdW-DF2). The free adsorbate is in a box, at Γ with 0.01 eV of smearing, relaxed from a conformer that the learned potential OrbMol chose. The DFT code's cutoffs are the middle of a smooth edge, and its single points have its search for lower electronic states. The slab's runs have no spin.", "slab": "The slab was cut from the bulk crystal, with 7 atomic layers, of which 4 are Ti. The lowest 3 are held at the bulk's places. A held layer of O covers its back. Its pattern was then repeated in a wider cell. Its cell has 76 Ti, 57 N and 38 O, and one adsorbate on one side, which is 0.68 per nm².", "search": "The learned potential PET-MAD with D3 and another learned potential proposed poses from 240 starts and 64 further moves. DFT took a few steps in 10 trials, and went on to relax 4. The search was for the whole molecule, and didn't look for its reactions, whose products may lie much lower. Starts were put in contact, so a barrier may lie between the gas and a structure here.", "known_errors": "This sort of face wasn't checked against measurements. On others r²SCAN+rVV10 mostly bound small adsorbates too strongly, with mean errors of 23% for atoms, radicals and CO on bare metals, 31% for other molecules there and 41% on bare conducting compounds. Against the RPA on its own structures, on Cu, Ru, Mo and TiN, r²SCAN+rVV10 bound molecules more strongly by 0.42 eV on average (44%, in 38 cases), and atoms and radicals by 0.45 eV (12%, in 17). rev-vdW-DF2 did so by 21% and 13%. In 70 random cases, two searches that were at least as thorough as this one differed by over 0.05 eV in five (by up to 1.2 eV, or about 50%), and in a sixth only one of them found a minimum with the molecule whole. So a lower structure is missed in a few per cent or more. In 25 cases, 1.3 to 2 times the area moved the energy by 0.02 eV on average (1%), and 0.19 at most. On ten metallic faces two more held layers moved CO's and O's energies by 0.06 eV on average (2%), and by 0.13 at most.", "notes": ["The full, ordered layer is an idealised ending."], "adsorption_energy_eV": {"r²SCAN+rVV10": -1.6, "rev-vdW-DF2": -1.4, "vdW-DF2": -2.02}, "agreement": "The 3 functionals agree on the sign. They span 0.62 eV, or 39% of r²SCAN+rVV10's value.", "in_r²SCAN+rVV10": {"geometry": {"about": "A bond here is a distance within 0.4 Å of the sum of two covalent radii, or 0.3 Å with H.", "binding": "2 of its O are each bonded to 1 Ti of the surface. Within the slab 3 Ti–N bonds opened.", "bonds_to_the_surface": {"adsorbate O (which had bonds to 1 C and 1 Si) to surface Ti (which had 3 N and 3 O among its neighbours)": {"ang": [2.16, 2.17], "bond_index_ICOBI": [0.3, 0.29]}}, "height_of_its_lowest_O_over_the_outermost_O_ang": 2.53, "its_most_changed_bonds_free_and_adsorbed_ang": {"Si–O": [[1.629, 1.665], [1.637, 1.667], [1.626, 1.613]], "Si–C": [[1.85, 1.819]], "C–O": [[1.419, 1.45], [1.42, 1.45], [1.422, 1.433]]}, "largest_move_in_the_slab_but_for_H_ang": {"Ti": 1.69}, "shortest_distance_to_its_periodic_images_ang": 4.69}, "parts_of_the_energy_eV": {"straining_the_slab": 1.62, "straining_the_adsorbate": 0.39, "between_its_periodic_images_without_the_slab": 0.0, "joining_the_two_in_those_shapes": -3.61}, "rVV10's_term_within_the_whole_eV": -0.54, "bader_charges_e": {"net_on_the_adsorbate's_atoms": 0.17, "at_its_closest_bonds_before_and_after": {"adsorbate O (which had bonds to 1 C and 1 Si)": [-1.41, -1.41], "surface Ti (which had 3 N and 3 O among its neighbours)": [2.09, 2.24]}}, "dipole_of_the_free_adsorbate_debye": 0.9, "work_function_clean_and_covered_eV": [5.63, 3.45], "d_band_centre_of_the_clean_site_from_the_fermi_level_eV": {"Ti": 0.69}, "other_relaxed_structures": [{"binding": "2 of its O are each bonded to 1 Ti of the surface. Within the slab 3 Ti–N bonds opened.", "closest_bonds": ["adsorbate O (which had bonds to 1 C and 1 Si) to surface Ti (which had 3 N and 3 O among its neighbours), 2.16 Å", "adsorbate O (which had bonds to 1 C and 1 Si) to surface Ti (which had 3 N and 3 O among its neighbours), 2.16 Å"], "energy_from_the_same_zero_eV": -1.55}, {"binding": "No atom of it is within bonding distance of the surface, and it has no ordinary hydrogen bond.", "energy_from_the_same_zero_eV": -0.96}], "structure": {"about": "In Å, from the slab's nearest atom, with z along the outward normal.", "cell_ang": [[13.02, 0.0, 0.0], [-6.51, 11.276, 0.0], [0.0, 0.0, 33.0]], "adsorbate": ["Si -0.49 0.67 2.89", "C -1.74 2.56 4.59", "C -2.52 3.67 4.84", "C -3.11 4.36 3.77", "C -2.92 3.93 2.47", "C -2.13 2.81 2.22", "C -1.53 2.11 3.28", "H -1.28 2.03 5.42", "H -2.68 4.01 5.85", "H -3.72 5.23 3.97", "H -3.37 4.46 1.64", "H -1.99 2.49 1.20", "C 1.86 1.83 2.01", "O 0.74 0.94 1.80", "H 2.16 1.77 3.06", "H 2.67 1.49 1.37", "H 1.58 2.84 1.74", "C 0.88 -1.20 4.21", "O 0.03 -0.05 4.23", "H 1.02 -1.53 5.24", "H 1.85 -0.96 3.77", "H 0.43 -2.01 3.63", "C -2.33 -1.21 2.02", "O -1.14 -0.41 1.80", "H -2.27 -2.08 1.36", "H -2.36 -1.52 3.06", "H -3.21 -0.62 1.76"], "nearest_atoms_of_the_slab": ["Ti 0.00 0.00 0.00", "O -1.00 1.35 -0.63", "O 1.38 3.14 -0.75", "O -3.40 -0.41 -0.75", "O 1.70 0.16 -0.63", "O -3.06 -3.38 -0.76", "O -0.65 -1.59 -0.63", "O 4.12 1.96 -0.76", "O -3.75 2.55 -0.76", "O -4.08 5.51 -0.76", "O -1.35 4.33 -0.76", "Ti -2.35 -1.76 -1.79", "Ti 2.37 1.74 -1.79", "Ti -3.04 4.11 -1.68", "Ti -2.71 1.14 -1.79", "Ti -0.30 2.92 -1.79", "O 4.47 -1.01 -0.76", "O -0.32 -4.57 -0.76", "N 0.72 1.61 -2.98", "N -1.75 -0.22 -2.98", "N 1.08 -1.46 -2.98"]}}, "as_the_other_functionals_relaxed_it": {"rev-vdW-DF2": {"lattice_longer_by_percent": 0.1, "bond_from_its_O_to_Ti_ang": 2.18}, "vdW-DF2": {"lattice_longer_by_percent": 2.5, "bond_from_its_O_to_Ti_ang": 2.23}}, "orbital_levels_from_the_vacuum_eV": {"about": "An empty level within 1.2 eV of the vacuum is left out.", "r²SCAN+rVV10": {"free_adsorbate": {"highest_filled": -6.49, "lowest_empty": -1.35}}}, "runs_below": "They are those on the slab with its adsorbate, and any that ran out of memory. The references' had like inputs, and are left out with their warnings. The first steps were stopped after six on purpose, which the DFT code can call a failure.", "run_times": ["relaxations with a learned potential, and not DFT (198 atoms): 63 s on one shared H100.", "search for poses with the learned potential PET-MAD-S 1.6.0 and D3 (198 atoms): 2,013 s on 16 vCPUs (Intel Xeon).", "run in the DFT code that needed more memory, 10 runs: 189 to 639 s each on 8 vCPUs (AMD EPYC, Intel Xeon).", "r²SCAN+rVV10 first steps from several poses in the DFT code, 3 runs (198 atoms): 698 to 1,234 s each on 16 vCPUs (AMD EPYC).", "r²SCAN+rVV10 relaxation, 4 runs (198 atoms): 957 to 1,944 s each on 16 vCPUs (AMD EPYC, Intel Xeon).", "r²SCAN+rVV10 single point, 4 runs (198 atoms): 443 to 677 s each on 32 vCPUs (AMD EPYC, Intel Xeon).", "rev-vdW-DF2 relaxation (198 atoms): 1,157 s on 16 vCPUs (Intel Xeon).", "rev-vdW-DF2 single point (198 atoms): 149 s on 32 vCPUs (AMD EPYC).", "vdW-DF2 relaxation (198 atoms): 1,485 s on 16 vCPUs (AMD EPYC).", "vdW-DF2 single point (198 atoms): 362 s on 32 vCPUs (Intel Xeon).", "run in the DFT code that needed more memory: 967 s on 16 vCPUs (AMD EPYC)."]}